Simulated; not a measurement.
{"material": "amorphous SiO₂/largely crystalline HfO₂ with an oxide layer of 50% Mg and 50% V, at 3.6×10¹⁴ cations/cm²", "family": "thinner and thicker dipole layers between amorphous silica and largely crystalline hafnia", "design": {"dopant": "V", "codopant": "Mg", "share": 50, "cations": 4}, "added_cations_1e14_per_cm2": {"Mg": 1.81, "V": 1.81}, "method": "Learned potentials made this structure. NEP89 quenched the two films, and PET-MAD relaxed them, and then, with every mass set to 25 u, melted the middle of the stack at 5000 K, held it at 3200 K for 4.5 ps, cooled it to 1400 K in 9 ps and then to 100 K, and relaxed it. r²SCAN at 500 eV (PAW, Γ point, dipole correction) then relaxed it for up to 12 steps, towards 0.12 eV/Å. Atoms tagged 0 stayed where the potentials put them, and those tagged 2 moved as one body. The undoped stacks' and crystalline oxides' values were calculated beforehand in the DFT code, with the same PAW files. A threshold shift is the vacuum step of a blank, which is the same stack with a layer of HfO₂, less this stack's. The blank's layer has as many cations as this one. What HSE06 adds to the blank is taken from a blank with eight. No cell was tested for whether bonds still join the silica to the hafnia.", "check_against_measurements": "At this dose the method failed its check. With La, Al and Y, mean shifts from the blank were 0.165 V off, where predicting no shift gives 0.166, though the three came out in the measured order. From the stack with no layer, which wasn't the check's zero, they were 0.05 V off. The measured values were interpolated or scaled from other doses, and the other elements and quantities are unchecked at this one. Measured with Mg alone, in other stacks: −0.2 V (Ritzenthaler et al., ICICDT 2015) and −0.5 V (Sato et al., VLSI Symposium 2008), both at unknown doses. No measured shift was compared for V.", "limits": "There is no silicon channel, gate metal or fixed charge, and the layer was put at the interface by hand. The potentials have no explicit long-range electrostatics. PET-MAD's energies favour large dipoles more than r²SCAN's do, so it probably exaggerates differences between layers. The slab's free faces can set its gap. The melt's height is fixed by an assumed volume for each oxide, which the added thickness mostly repeats.", "note": "This is one small glass. Its step scatters from glass to glass by 0.6 to 1.2 V, depending on the layer, so only the mean of many is a prediction. A state's shares are as the DFT code divides it among the atoms, and another division would give other shares.", "zero_of_the_shifts": "The blank only adds HfO₂ to HfO₂, which should shift nothing, yet its vacuum step lies 0.21 ± 0.05 V from that of the stack with no layer, for an unknown cause. So the zero of these shifts is unsure by about that much, and those from the blank were mostly more negative than the measured ones. This layer's mean shift is negative from the blank and positive from the stack with no layer, so the calculation doesn't show which way it moves a threshold.", "threshold_shift_of_all_cells_V": {"mean": -0.188, "standard_error": 0.069, "cells": 125, "mean_from_the_stack_with_no_layer": 0.022}, "left_out_of_the_mean_because": "the gap was under 0.2 eV", "r2SCAN": {"vacuum_step_hafnia_less_silica_eV": -3.272, "slab_gap_eV": 0.024, "highest_filled_state_shares": {"O": 0.93, "Si": 0.04, "Hf": 0.0, "Mg": 0.0, "V": 0.02}, "lowest_empty_state_shares": {"O": 0.22, "Si": 0.0, "Hf": 0.03, "Mg": 0.0, "V": 0.75}, "threshold_shift_V": 1.192, "largest_force_left_eV_per_angstrom": 0.072, "dopants": {"Mg": {"effective_coordination_number": 4.08, "oxygen_bond_angstrom": 2.037, "share_of_its_oxygens_on_Si": 0.12, "share_of_its_oxygens_on_Hf": 0.88}, "V": {"effective_coordination_number": 4.61, "oxygen_bond_angstrom": 1.815, "share_of_its_oxygens_on_Si": 0.2, "share_of_its_oxygens_on_Hf": 0.8}}, "Si_O_Si_bridges": 43, "oxygens_on_one_Si": 10, "O_O_bonds": 0}, "structure_from_the_learned_potentials": {"cell_angstrom": [10.5, 10.5, 28.0], "elements": "O O O O O Si O Si O O O O Si O Si O Si O Si O O O O Si O Si Si Si O Si O O O Si O Si Si O Si Si O O Si O O Si O Si O O O O O O O Si Si O O O O Si O O O O O O Si O O Si O Hf O O O O Hf Hf O O Hf O O Hf O O Hf O Hf O O O O O Hf O Hf O O O O O O O Hf O O O Hf Hf Hf O O Hf O Hf Hf O O O Hf Hf Hf O O O O O O Hf Hf Hf O O Hf O O O O O O Hf Mg O O O V Mg O V O O O", "tags": "00010111010101100110000000010110111000000010110111001100010111111011110112222121121122112121222212112222122121122112121222111122211211121111121211111111111", "positions_angstrom": [[1.98, 3.914, 8.039], [7.871, 2.614, 8.157], [5.545, 5.747, 6.661], [5.299, 8.305, 10.577], [4.013, 0.08, 6.081], [0.568, 3.145, 13.013], [3.815, 4.1, 10.769], [10.311, 5.733, 11.416], [9.98, 6.447, 5.279], [10.364, 2.41, 17.13], [4.756, 4.007, 8.428], [4.851, 0.09, 11.979], [0.583, 4.335, 8.768], [7.268, 9.81, 9.716], [4.272, 9.147, 11.483], [0.914, 9.46, 9.018], [7.845, 2.907, 6.542], [3.558, 5.176, 13.076], [2.077, 10.422, 9.614], [8.814, 4.104, 6.021], [8.344, 1.584, 5.706], [6.611, 7.559, 8.338], [1.002, 4.284, 5.625], [5.262, 9.753, 6.697], [1.362, 9.98, 6.505], [8.335, 0.04, 6.229], [10.143, 5.045, 6.12], [10.325, 0.762, 11.244], [5.351, 8.254, 6.073], [7.209, 1.47, 14.506], [10.255, 1.854, 12.447], [2.798, 0.661, 8.332], [8.86, 8.323, 13.686], [10.262, 8.526, 12.804], [10.382, 4.576, 12.563], [9.176, 7.733, 5.918], [5.084, 4.227, 6.859], [10.095, 8.07, 7.214], [2.203, 3.553, 6.451], [0.196, 9.522, 7.57], [6.27, 3.27, 6.291], [4.989, 9.603, 8.284], [5.533, 1.564, 12.032], [9.394, 0.018, 7.484], [9.152, 1.063, 10.178], [5.181, 3.783, 9.966], [2.123, 1.965, 6.146], [3.498, 3.716, 12.291], [10.143, 9.736, 11.748], [6.29, 4.913, 10.321], [6.756, 10.362, 6.568], [8.835, 9.25, 5.3], [5.301, 6.4, 14.628], [0.641, 9.072, 14.092], [10.26, 2.956, 8.941], [2.582, 0.539, 6.733], [6.294, 7.138, 6.791], [2.98, 9.489, 10.578], [7.734, 7.048, 6.11], [4.59, 2.648, 12.869], [8.305, 3.409, 10.698], [7.627, 4.785, 11.228], [8.755, 5.927, 10.972], [7.195, 4.842, 12.793], [1.301, 0.966, 10.571], [10.331, 5.324, 7.722], [5.668, 2.297, 10.556], [0.71, 5.194, 10.159], [8.816, 2.47, 9.482], [7.434, 3.039, 14.904], [3.7, 4.014, 6.043], [6.122, 8.842, 9.246], [7.02, 1.983, 17.337], [1.805, 7.382, 21.193], [5.302, 0.698, 22.721], [0.054, 1.012, 20.894], [5.301, 3.506, 22.659], [0.561, 5.103, 17.255], [8.805, 2.131, 21.188], [5.105, 1.102, 17.038], [2.556, 6.793, 15.007], [1.802, 0.699, 22.716], [3.63, 3.649, 18.609], [8.558, 0.692, 15.129], [5.306, 8.759, 22.667], [5.306, 7.383, 21.198], [1.772, 2.646, 18.972], [0.128, 10.403, 16.887], [3.555, 10.047, 22.292], [1.827, 7.654, 18.793], [0.056, 10.049, 22.29], [10.479, 7.794, 16.779], [3.554, 1.013, 20.901], [8.805, 5.946, 22.718], [5.3, 5.945, 22.721], [7.058, 8.791, 20.716], [1.756, 1.109, 17.44], [0.054, 6.265, 20.899], [8.784, 0.988, 17.379], [5.341, 5.056, 19.045], [1.803, 5.945, 22.714], [3.554, 6.266, 20.898], [1.801, 3.506, 22.654], [7.054, 6.266, 20.906], [0.671, 3.129, 14.59], [3.548, 3.535, 20.704], [0.052, 4.795, 22.283], [5.295, 7.652, 19.132], [0.054, 8.786, 20.713], [8.615, 4.816, 18.356], [10.315, 3.75, 18.634], [3.55, 4.796, 22.285], [5.303, 2.131, 21.192], [8.763, 2.409, 19.085], [8.664, 5.495, 15.531], [7.056, 10.049, 22.297], [5.211, 2.402, 18.988], [1.803, 2.13, 21.185], [7.164, 8.767, 18.544], [1.808, 8.757, 22.662], [8.803, 3.507, 22.657], [0.049, 3.537, 20.7], [1.911, 6.618, 16.933], [6.98, 4.946, 14.747], [0.014, 8.998, 18.558], [3.939, 7.527, 17.15], [7.052, 3.54, 20.706], [7.054, 1.016, 20.907], [8.806, 8.758, 22.67], [0.281, 7.166, 12.058], [6.8, 7.04, 17.34], [7.052, 4.796, 22.29], [6.959, 3.667, 18.531], [3.645, 8.997, 18.534], [8.899, 7.62, 19.019], [8.809, 0.7, 22.718], [9.545, 9.232, 15.3], [3.451, 2.361, 17.036], [3.3, 5.241, 17.518], [3.354, 10.362, 16.978], [1.75, 10.255, 18.9], [3.563, 8.789, 20.711], [8.051, 9.381, 16.818], [8.806, 7.385, 21.198], [8.903, 6.452, 17.266], [5.504, 10.059, 18.323], [3.901, 8.112, 12.761], [6.911, 1.393, 12.903], [5.256, 6.234, 17.668], [10.062, 4.113, 15.659], [5.866, 0.882, 15.262], [3.835, 6.696, 13.842], [2.048, 3.097, 12.367], [8.868, 10.233, 18.957], [6.031, 4.734, 16.794]]}, "structure_after_r2SCAN": {"cell_angstrom": [10.5, 10.5, 28.0], "elements": "O O O O O Si O Si O O O O Si O Si O Si O Si O O O O Si O Si Si Si O Si O O O Si O Si Si O Si Si O O Si O O Si O Si O O O O O O O Si Si O O O O Si O O O O O O Si O O Si O Hf O O O O Hf Hf O O Hf O O Hf O O Hf O Hf O O O O O Hf O Hf O O O O O O O Hf O O O Hf Hf Hf O O Hf O Hf Hf O O O Hf Hf Hf O O O O O O Hf Hf Hf O O Hf O O O O O O Hf Mg O O O V Mg O V O O O", "tags": "00010111010101100110000000010110111000000010110111001100010111111011110112222121121122112121222212112222122121122112121222111122211211121111121211111111111", "positions_angstrom": [[1.98, 3.914, 8.039], [7.871, 2.614, 8.157], [5.545, 5.747, 6.661], [5.296, 8.324, 10.566], [4.013, 0.08, 6.081], [0.634, 3.106, 12.97], [3.887, 4.285, 10.764], [10.342, 5.722, 11.448], [9.98, 6.447, 5.279], [10.197, 2.7, 16.844], [4.756, 4.007, 8.428], [4.836, 0.152, 11.924], [0.583, 4.335, 8.768], [7.267, 9.783, 9.77], [4.275, 9.205, 11.423], [0.914, 9.46, 9.018], [7.845, 2.907, 6.542], [3.517, 5.206, 13.093], [2.063, 10.438, 9.591], [8.814, 4.104, 6.021], [8.344, 1.584, 5.706], [6.611, 7.559, 8.338], [1.002, 4.284, 5.625], [5.262, 9.753, 6.697], [1.362, 9.98, 6.505], [8.335, 0.04, 6.229], [10.143, 5.045, 6.12], [10.321, 0.776, 11.177], [5.351, 8.254, 6.073], [7.15, 1.691, 14.286], [10.295, 1.832, 12.43], [2.798, 0.661, 8.332], [8.842, 8.406, 13.512], [10.279, 8.559, 12.686], [10.394, 4.583, 12.665], [9.176, 7.733, 5.918], [5.084, 4.227, 6.859], [10.095, 8.07, 7.214], [2.203, 3.553, 6.451], [0.196, 9.522, 7.57], [6.27, 3.27, 6.291], [4.989, 9.603, 8.284], [5.497, 1.631, 11.912], [9.394, 0.018, 7.484], [9.105, 1.108, 10.185], [5.208, 3.879, 9.931], [2.123, 1.965, 6.146], [3.502, 3.799, 12.228], [10.162, 9.724, 11.59], [6.358, 4.993, 10.164], [6.756, 10.362, 6.568], [8.835, 9.25, 5.3], [5.165, 6.587, 14.632], [0.61, 9.22, 13.951], [10.26, 2.956, 8.941], [2.582, 0.539, 6.733], [6.294, 7.138, 6.791], [2.96, 9.523, 10.566], [7.734, 7.048, 6.11], [4.566, 2.701, 12.782], [8.32, 3.476, 10.698], [7.626, 4.874, 11.151], [8.806, 5.975, 10.994], [7.048, 5.011, 12.658], [1.29, 1.012, 10.516], [10.331, 5.324, 7.722], [5.633, 2.371, 10.462], [0.716, 5.141, 10.199], [8.804, 2.514, 9.477], [7.404, 3.243, 14.688], [3.7, 4.014, 6.043], [6.127, 8.845, 9.233], [6.886, 2.235, 17.085], [1.653, 7.716, 20.875], [5.15, 1.033, 22.402], [-0.098, 1.346, 20.576], [5.149, 3.84, 22.34], [0.473, 5.371, 16.957], [8.654, 2.466, 20.87], [4.978, 1.407, 16.753], [2.38, 6.958, 14.774], [1.65, 1.033, 22.397], [3.505, 3.963, 18.278], [8.487, 0.921, 14.887], [5.154, 9.093, 22.348], [5.154, 7.717, 20.879], [1.643, 2.961, 18.647], [-0.001, 10.687, 16.592], [3.404, 10.382, 21.974], [1.661, 7.976, 18.552], [-0.096, 10.384, 21.972], [10.342, 8.068, 16.534], [3.402, 1.348, 20.582], [8.653, 6.281, 22.4], [5.148, 6.28, 22.402], [6.907, 9.125, 20.397], [1.617, 1.459, 17.055], [-0.098, 6.6, 20.58], [8.659, 1.287, 17.086], [5.191, 5.356, 18.748], [1.651, 6.28, 22.395], [3.402, 6.6, 20.58], [1.649, 3.84, 22.335], [6.902, 6.601, 20.587], [0.794, 3.077, 14.555], [3.396, 3.87, 20.385], [-0.1, 5.129, 21.964], [5.127, 7.955, 18.809], [-0.098, 9.12, 20.394], [8.488, 5.13, 18.116], [10.168, 4.044, 18.315], [3.398, 5.13, 21.966], [5.151, 2.466, 20.873], [8.63, 2.711, 18.788], [8.615, 5.708, 15.289], [6.904, 10.383, 21.978], [5.064, 2.702, 18.692], [1.651, 2.465, 20.866], [7.01, 9.038, 18.218], [1.656, 9.091, 22.344], [8.651, 3.842, 22.338], [-0.103, 3.871, 20.381], [1.75, 6.937, 16.688], [6.9, 5.145, 14.61], [-0.129, 9.324, 18.264], [3.734, 7.895, 16.85], [6.9, 3.874, 20.387], [6.903, 1.351, 20.588], [8.654, 9.092, 22.352], [0.346, 7.149, 12.08], [6.663, 7.3, 17.049], [6.901, 5.131, 21.971], [6.824, 3.975, 18.211], [3.486, 9.356, 18.215], [8.748, 7.925, 18.731], [8.657, 1.034, 22.399], [9.444, 9.478, 15.049], [3.342, 2.697, 16.708], [3.191, 5.587, 17.226], [3.217, 10.696, 16.66], [1.609, 10.603, 18.556], [3.411, 9.124, 20.392], [7.94, 9.616, 16.537], [8.654, 7.719, 20.88], [8.751, 6.728, 16.997], [5.361, 10.36, 18.028], [3.874, 8.184, 12.699], [6.921, 1.526, 12.695], [5.064, 6.563, 17.381], [10.114, 4.411, 15.235], [5.795, 1.113, 15.017], [3.746, 6.79, 13.748], [2.054, 3.158, 12.223], [8.728, 10.537, 18.663], [5.942, 4.889, 16.543]]}, "run_times": ["melt and quench of 2 cells with the learned potential PET-MAD, 64 runs (155 atoms): 1,816 to 5,618 s each on 4 vCPUs (AMD EPYC, Intel Xeon).", "r²SCAN relaxation, 128 runs (155 atoms): 90 to 798 s each on 16 vCPUs (AMD EPYC, Intel Xeon).", "HSE06 single point, 4 runs (155 atoms): 434 to 780 s each on 16 vCPUs (AMD EPYC)."]}